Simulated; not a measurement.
{"material": "ScSe on Si(111)", "family": "metallic compounds on silicon and germanium", "design": {"semiconductor": "Si", "face": "(111)", "contact": "ScSe"}, "name": "ScSe on Si(111)", "semiconductor": "Si", "semiconductor_face": "(111)", "contact": "ScSe", "contact_structure": "relaxed from COD 1537916", "contact_space_group": "Fm-3m", "spin": "none, so any magnetic order is left out", "terminating_element": null, "segregated_element": null, "method": "Periodic cells of alternating semiconductor and contact, each with two interfaces and its own orientation of the contact, which takes the strain. The learned potential PET-MAD chose each cell's endings and arrangement. Our DFT code then relaxed all but the semiconductor's middle in r²SCAN (PAW, 480 eV). A barrier joins r²SCAN's Fermi level to the bulk's HSE06 band edges through the electrostatic potential in that middle, with spin–orbit coupling in the valence edge. It and the interface energy are means of the cell's two interfaces. The interface energy is against the bulk semiconductor and the strained contact, whose strain energy is the learned potential's, at the chemical potentials given, which are in the middle of any range that is left free, and against the pure element for any added atoms. That with no reservoir has each cell at the potentials that favour it least, of those that the two crystals allow. A relaxation has settled once its forces are under 0.12 eV/Å and the next step promises under 0.03 eV, or once they are under 0.35 eV/Å and two steps have gained under 0.03 eV.", "check_against_measurements": {"summary": "This method failed its comparison with measurements on such contacts. Against published barriers of 12 compound contacts on Si and Ge, half of them sputtered nitrides and most with one reading, it was 0.30 eV off (root mean square). The difference between two contacts was 0.36 eV off, which is worse than the 0.26 eV of predicting none, and had the right sign in only 7 of 18 pairs that differ by 0.2 eV or more. Three of the nitrides, including the worst miss, had an amorphous layer at the interface, which the calculation lacks, but it fails without them too. SiGe and interface energies are unchecked. So these values are this method's, and aren't known to be a real contact's.", "properties": {}}, "notes": ["every interface is clean and at 0 K; the search lets the outer 3 to 4 Å of each crystal mix, which for a reactive metal can take up most or all of the contact, as that may be only 11 Å thick", "the search is short and can miss the lowest arrangement, and the barriers have no image lowering or band bending", "the k-mesh is shifted to leave out the zone's centre, so states at a band's very edge aren't sampled; a negative barrier means that the Fermi level lies in the band, and its size is rough", "VASP supplied the band edges' small steps from the k-mesh to the true extrema, and the spin–orbit shift"], "electron_barrier_eV": 0.29, "hole_barrier_eV": 0.83, "hse06_band_gap_eV": 1.12, "interface_energy_J_per_m2": 0.43, "interface_energy_with_no_reservoir_J_per_m2": 0.74, "values_are": "means over the cells", "cells_without_a_result": 0, "barrier_standard_error_eV": 0.08, "barrier_standard_error_is": "from the 0.14 eV by which such a contact's cells usually scatter", "chemical_potentials_against_the_elements_eV": {"Si": 0.0, "Sc": -1.82, "Se": -1.82}, "cells": [{"contact_face": "(111)", "contact_strains_percent": [-0.4, -0.4], "area_angstrom2": 38.4, "formula": "Sc13Se12Si48", "electron_barrier_eV": 0.34, "hole_barrier_eV": 0.78, "interface_energy_J_per_m2": 0.25, "k_mesh": [6, 6, 1], "largest_force_eV_per_angstrom": 0.064, "relaxation_settled": true, "thickest_mixed_layer_angstrom": 0.0, "contact_atoms": 25, "contact_atoms_over_3.6_angstrom_from_the_semiconductors": 21, "structure_from_the_learned_potential": {"lattice_angstrom": [[0.0, 6.662, 0.0], [-5.77, -3.331, 0.0], [-1.939, 1.104, 39.238]], "species": ["Sc", "Sc", "Sc", "Se", "Se", "Se", "Sc", "Sc", "Si", "Si", "Si", "Si", "Si", "Si", "Si", "Si", "Si", "Si", "Si", "Si", "Si", "Si", "Si", "Si", "Si", "Si", "Si", "Si", "Si", "Si", "Si", "Si", "Si", "Si", "Si", "Si", "Si", "Si", "Si", "Si", "Si", "Si", "Si", "Si", "Si", "Si", "Si", "Si", "Si", "Si", "Si", "Si", "Si", "Si", "Si", "Si", "Sc", "Sc", "Se", "Se", "Se", "Sc", "Sc", "Sc", "Se", "Se", "Se", "Sc", "Sc", "Sc", "Se", "Se", "Se"], "cartesian_positions_angstrom": [[-3.841, 2.222, -16.464], [-5.764, -1.108, -16.462], [-1.92, 5.555, -16.463], [-5.752, 1.105, -14.889], [-1.931, 1.105, -14.888], [-3.842, 4.458, -14.888], [-5.765, 3.331, -13.311], [-1.918, 3.334, -13.312], [-1.881, 5.535, -11.501], [-0.024, 2.203, -11.498], [-3.837, 2.26, -11.502], [-3.837, 0.003, -10.728], [-5.759, 3.333, -10.532], [-1.913, 3.334, -10.532], [-3.84, 0.002, -8.332], [-5.764, 3.333, -8.201], [-1.918, 3.333, -8.201], [-3.841, -2.194, -7.463], [-5.743, 1.1, -7.464], [-1.939, 1.1, -7.464], [-1.923, 1.11, -5.104], [-3.846, -2.221, -5.104], [0.0, 4.442, -5.104], [0.0, 2.221, -4.318], [-1.923, -1.11, -4.318], [-3.846, 2.221, -4.318], [0.0, 2.221, -1.963], [-1.923, -1.11, -1.963], [-3.846, 2.221, -1.963], [-3.846, 0.0, -1.178], [0.0, 6.662, -1.178], [-1.923, 3.331, -1.178], [-3.846, 0.0, 1.178], [0.0, 6.662, 1.178], [-1.923, 3.331, 1.178], [-1.923, 1.11, 1.963], [-3.846, -2.221, 1.963], [0.0, 4.442, 1.963], [-1.923, 1.11, 4.318], [-3.846, -2.221, 4.318], [0.0, 4.442, 4.318], [0.0, 2.221, 5.104], [-1.923, -1.11, 5.104], [-3.846, 2.221, 5.104], [-3.875, 2.23, 7.463], [-1.908, 5.562, 7.464], [-5.776, -1.138, 7.464], [-3.853, -0.003, 8.199], [-1.93, 3.329, 8.199], [-5.776, 3.328, 8.332], [-3.859, -0.002, 10.531], [-1.937, 3.33, 10.531], [-0.012, -0.002, 10.726], [-1.971, 1.127, 11.497], [-0.013, 4.4, 11.498], [-3.827, 4.457, 11.5], [-3.861, -0.005, 13.312], [-1.935, 3.323, 13.314], [-1.921, 5.555, 14.888], [-3.874, 2.223, 14.889], [-0.013, 2.202, 14.891], [-0.012, 4.441, 16.465], [-3.86, 4.437, 16.462], [-1.932, 1.104, 16.463], [-0.012, 6.66, 18.046], [-1.938, 3.326, 18.046], [-3.858, -0.005, 18.046], [-3.863, 2.216, 19.618], [-0.011, 2.218, 19.617], [-1.928, 5.547, 19.617], [-1.937, 1.106, 21.193], [-3.858, 4.438, 21.192], [-0.013, 4.436, 21.193]]}, "structure_relaxed_in_r2scan": {"lattice_angstrom": [[0.0, 6.662, 0.0], [-5.77, -3.331, 0.0], [-1.945, 1.107, 39.192]], "species": ["Sc", "Sc", "Sc", "Se", "Se", "Se", "Sc", "Sc", "Si", "Si", "Si", "Si", "Si", "Si", "Si", "Si", "Si", "Si", "Si", "Si", "Si", "Si", "Si", "Si", "Si", "Si", "Si", "Si", "Si", "Si", "Si", "Si", "Si", "Si", "Si", "Si", "Si", "Si", "Si", "Si", "Si", "Si", "Si", "Si", "Si", "Si", "Si", "Si", "Si", "Si", "Si", "Si", "Si", "Si", "Si", "Si", "Sc", "Sc", "Se", "Se", "Se", "Sc", "Sc", "Sc", "Se", "Se", "Se", "Sc", "Sc", "Sc", "Se", "Se", "Se"], "cartesian_positions_angstrom": [[-3.813, 2.178, -16.384], [-5.748, -1.085, -16.387], [-1.969, 5.572, -16.41], [-5.752, 1.108, -14.845], [-1.937, 1.094, -14.829], [-3.843, 4.458, -14.841], [-5.758, 3.327, -13.32], [-1.909, 3.33, -13.314], [-1.886, 5.533, -11.486], [-0.034, 2.204, -11.483], [-3.846, 2.263, -11.485], [-3.84, -0.0, -10.721], [-5.765, 3.329, -10.524], [-1.918, 3.332, -10.523], [-3.846, 0.002, -8.332], [-5.771, 3.333, -8.193], [-1.924, 3.334, -8.192], [-3.843, -2.196, -7.462], [-5.743, 1.097, -7.463], [-1.941, 1.097, -7.462], [-1.923, 1.11, -5.104], [-3.846, -2.221, -5.104], [0.0, 4.442, -5.104], [0.0, 2.221, -4.318], [-1.923, -1.11, -4.318], [-3.846, 2.221, -4.318], [0.0, 2.221, -1.963], [-1.923, -1.11, -1.963], [-3.846, 2.221, -1.963], [-3.846, 0.0, -1.178], [0.0, 6.662, -1.178], [-1.923, 3.331, -1.178], [-3.846, 0.0, 1.178], [0.0, 6.662, 1.178], [-1.923, 3.331, 1.178], [-1.923, 1.11, 1.963], [-3.846, -2.221, 1.963], [0.0, 4.442, 1.963], [-1.923, 1.11, 4.318], [-3.846, -2.221, 4.318], [0.0, 4.442, 4.318], [0.0, 2.221, 5.104], [-1.923, -1.11, 5.104], [-3.846, 2.221, 5.104], [-3.874, 2.233, 7.464], [-1.907, 5.564, 7.463], [-5.774, -1.136, 7.464], [-3.847, -0.003, 8.196], [-1.923, 3.327, 8.195], [-5.771, 3.328, 8.336], [-3.853, -0.0, 10.528], [-1.931, 3.328, 10.527], [-0.009, -0.001, 10.726], [-1.963, 1.127, 11.491], [-0.003, 4.397, 11.49], [-3.815, 4.456, 11.488], [-3.862, 0.002, 13.328], [-1.94, 3.33, 13.322], [-1.914, 5.565, 14.839], [-3.867, 2.22, 14.855], [-0.007, 2.201, 14.85], [-0.038, 4.482, 16.395], [-3.873, 4.413, 16.397], [-1.881, 1.088, 16.42], [-0.007, 6.672, 18.006], [-1.941, 3.313, 18.022], [-3.84, -0.005, 18.034], [-3.981, 2.264, 19.612], [-0.014, 2.218, 19.603], [-1.816, 5.501, 19.594], [-1.956, 1.109, 21.171], [-3.856, 4.454, 21.182], [-0.02, 4.426, 21.199]]}}, {"contact_face": "(111)", "contact_strains_percent": [-0.4, -0.4], "area_angstrom2": 38.4, "formula": "Sc13Se12Si48", "electron_barrier_eV": 0.2, "hole_barrier_eV": 0.92, "interface_energy_J_per_m2": 0.44, "k_mesh": [6, 6, 1], "largest_force_eV_per_angstrom": 0.048, "relaxation_settled": true, "thickest_mixed_layer_angstrom": 0.0, "contact_atoms": 25, "contact_atoms_over_3.6_angstrom_from_the_semiconductors": 21, "structure_from_the_learned_potential": {"lattice_angstrom": [[0.0, 6.662, 0.0], [-5.77, -3.331, 0.0], [-0.031, 0.001, 38.878]], "species": ["Sc", "Sc", "Sc", "Se", "Se", "Se", "Sc", "Sc", "Si", "Si", "Si", "Si", "Si", "Si", "Si", "Si", "Si", "Si", "Si", "Si", "Si", "Si", "Si", "Si", "Si", "Si", "Si", "Si", "Si", "Si", "Si", "Si", "Si", "Si", "Si", "Si", "Si", "Si", "Si", "Si", "Si", "Si", "Si", "Si", "Si", "Si", "Si", "Si", "Si", "Si", "Si", "Si", "Si", "Si", "Si", "Si", "Sc", "Sc", "Se", "Se", "Se", "Sc", "Sc", "Sc", "Se", "Se", "Se", "Sc", "Sc", "Sc", "Se", "Se", "Se"], "cartesian_positions_angstrom": [[-3.826, 2.216, -16.297], [0.004, 2.216, -16.295], [-1.911, 5.559, -16.296], [-1.913, 3.339, -14.706], [-5.752, 3.325, -14.704], [-3.842, -0.005, -14.705], [-3.834, 4.442, -13.089], [-5.76, 1.112, -13.083], [-1.915, -1.083, -11.431], [-0.015, 2.205, -11.434], [-3.815, 2.209, -11.43], [-5.742, 3.321, -10.587], [-1.913, 3.354, -10.587], [-3.859, -0.012, -10.587], [-3.839, 0.002, -8.227], [-1.916, 3.33, -8.227], [-5.765, 3.332, -8.227], [-3.84, 4.441, -7.465], [-5.763, 1.111, -7.465], [-1.917, 1.11, -7.462], [-1.923, 1.11, -5.104], [-3.846, -2.221, -5.104], [0.0, 4.442, -5.104], [0.0, 2.221, -4.318], [-1.923, -1.11, -4.318], [-3.846, 2.221, -4.318], [0.0, 2.221, -1.963], [-1.923, -1.11, -1.963], [-3.846, 2.221, -1.963], [-3.846, 0.0, -1.178], [0.0, 6.662, -1.178], [-1.923, 3.331, -1.178], [-3.846, 0.0, 1.178], [0.0, 6.662, 1.178], [-1.923, 3.331, 1.178], [-1.923, 1.11, 1.963], [-3.846, -2.221, 1.963], [0.0, 4.442, 1.963], [-1.923, 1.11, 4.318], [-3.846, -2.221, 4.318], [0.0, 4.442, 4.318], [0.0, 2.221, 5.104], [-1.923, -1.11, 5.104], [-3.846, 2.221, 5.104], [-3.857, 2.219, 7.461], [-5.776, -1.109, 7.464], [-1.929, 5.549, 7.463], [-3.851, -0.002, 8.231], [-5.776, 3.331, 8.23], [-1.934, 3.327, 8.229], [-1.913, 3.344, 10.589], [-0.035, 0.014, 10.59], [-3.858, -0.027, 10.592], [-1.962, 1.126, 11.433], [-5.757, 1.125, 11.436], [-3.86, 4.408, 11.436], [-1.941, -1.11, 13.086], [-0.015, 2.219, 13.088], [-3.864, -0.011, 14.712], [-1.933, 3.33, 14.712], [-0.025, -0.0, 14.713], [-1.949, 1.113, 16.3], [-0.008, 4.444, 16.299], [-3.863, 4.428, 16.299], [-3.866, 2.219, 17.872], [-1.942, -1.114, 17.867], [-0.017, 2.219, 17.868], [-1.942, 3.326, 19.438], [-0.018, -0.002, 19.438], [-3.861, 0.002, 19.438], [-0.02, 4.44, 21.016], [-3.867, -2.22, 21.016], [-1.942, 1.109, 21.013]]}, "structure_relaxed_in_r2scan": {"lattice_angstrom": [[0.0, 6.662, 0.0], [-5.77, -3.331, 0.0], [-0.008, -0.01, 38.925]], "species": ["Sc", "Sc", "Sc", "Se", "Se", "Se", "Sc", "Sc", "Si", "Si", "Si", "Si", "Si", "Si", "Si", "Si", "Si", "Si", "Si", "Si", "Si", "Si", "Si", "Si", "Si", "Si", "Si", "Si", "Si", "Si", "Si", "Si", "Si", "Si", "Si", "Si", "Si", "Si", "Si", "Si", "Si", "Si", "Si", "Si", "Si", "Si", "Si", "Si", "Si", "Si", "Si", "Si", "Si", "Si", "Si", "Si", "Sc", "Sc", "Se", "Se", "Se", "Sc", "Sc", "Sc", "Se", "Se", "Se", "Sc", "Sc", "Sc", "Se", "Se", "Se"], "cartesian_positions_angstrom": [[-3.822, 2.21, -16.298], [-0.002, 2.21, -16.285], [-1.911, 5.565, -16.286], [-1.913, 3.312, -14.724], [-5.773, 3.337, -14.724], [-3.822, 0.006, -14.724], [-3.838, 4.439, -13.184], [-5.76, 1.11, -13.183], [-1.919, -1.097, -11.444], [-0.007, 2.215, -11.444], [-3.835, 2.217, -11.445], [-5.745, 3.32, -10.596], [-1.916, 3.346, -10.596], [-3.854, -0.009, -10.596], [-3.84, 0.006, -8.238], [-1.924, 3.326, -8.238], [-5.777, 3.337, -8.238], [-3.842, 4.441, -7.466], [-5.766, 1.11, -7.466], [-1.92, 1.11, -7.454], [-1.923, 1.11, -5.104], [-3.846, -2.221, -5.104], [0.0, 4.442, -5.104], [0.0, 2.221, -4.318], [-1.923, -1.11, -4.318], [-3.846, 2.221, -4.318], [0.0, 2.221, -1.963], [-1.923, -1.11, -1.963], [-3.846, 2.221, -1.963], [-3.846, 0.0, -1.178], [0.0, 6.662, -1.178], [-1.923, 3.331, -1.178], [-3.846, 0.0, 1.178], [0.0, 6.662, 1.178], [-1.923, 3.331, 1.178], [-1.923, 1.11, 1.963], [-3.846, -2.221, 1.963], [0.0, 4.442, 1.963], [-1.923, 1.11, 4.318], [-3.846, -2.221, 4.318], [0.0, 4.442, 4.318], [0.0, 2.221, 5.104], [-1.923, -1.11, 5.104], [-3.846, 2.221, 5.104], [-3.852, 2.22, 7.454], [-5.776, -1.11, 7.465], [-1.93, 5.552, 7.465], [-3.848, 0.005, 8.237], [-5.765, 3.324, 8.237], [-1.932, 3.325, 8.237], [-1.921, 3.341, 10.594], [-0.03, 0.011, 10.594], [-3.86, -0.016, 10.594], [-1.941, 1.114, 11.442], [-5.769, 1.116, 11.442], [-3.857, 4.428, 11.442], [-1.94, -1.108, 13.18], [-0.018, 2.221, 13.179], [-3.866, 0.019, 14.719], [-1.958, 3.325, 14.718], [-0.007, -0.006, 14.719], [-1.959, 1.121, 16.292], [-0.008, 4.452, 16.279], [-3.869, 4.428, 16.279], [-3.871, 2.225, 17.884], [-1.944, -1.113, 17.88], [-0.017, 2.224, 17.879], [-1.944, 3.306, 19.458], [-0.009, -0.006, 19.458], [-3.847, 0.016, 19.458], [-0.003, 4.428, 21.039], [-3.845, -2.228, 21.038], [-1.918, 1.096, 21.034]]}}, {"contact_face": "(111)", "contact_strains_percent": [-0.4, -0.4], "area_angstrom2": 89.7, "formula": "Sc29Se28Si112", "electron_barrier_eV": 0.34, "hole_barrier_eV": 0.78, "interface_energy_J_per_m2": 0.6, "rough_electron_barriers_at_the_semiconductors_upper_and_lower_faces_from_the_field_in_its_middle_eV": [0.39, 0.29], "k_mesh": [4, 4, 1], "largest_force_eV_per_angstrom": 0.08, "relaxation_settled": true, "thickest_mixed_layer_angstrom": 0.0, "contact_atoms": 57, "contact_atoms_over_3.6_angstrom_from_the_semiconductors": 48, "structure_from_the_learned_potential": {"lattice_angstrom": [[-1.923, 9.993, 0.0], [-7.693, -6.662, 0.0], [-2.493, -6.159, 39.306]], "species": ["Sc", "Sc", "Sc", "Sc", "Sc", "Sc", "Sc", "Se", "Se", "Se", "Se", "Se", "Se", "Se", "Sc", "Sc", "Sc", "Sc", "Si", "Si", "Si", "Si", "Si", "Si", "Si", "Si", "Si", "Si", "Si", "Si", "Si", "Si", "Si", "Si", "Si", "Si", "Si", "Si", "Si", "Si", "Si", "Si", "Si", "Si", "Si", "Si", "Si", "Si", "Si", "Si", "Si", "Si", "Si", "Si", "Si", "Si", "Si", "Si", "Si", "Si", "Si", "Si", "Si", "Si", "Si", "Si", "Si", "Si", "Si", "Si", "Si", "Si", "Si", "Si", "Si", "Si", "Si", "Si", "Si", "Si", "Si", "Si", "Si", "Si", "Si", "Si", "Si", "Si", "Si", "Si", "Si", "Si", "Si", "Si", "Si", "Si", "Si", "Si", "Si", "Si", "Si", "Si", "Si", "Si", "Si", "Si", "Si", "Si", "Si", "Si", "Si", "Si", "Si", "Si", "Si", "Si", "Si", "Si", "Si", "Si", "Si", "Si", "Si", "Si", "Si", "Si", "Si", "Si", "Si", "Si", "Sc", "Sc", "Sc", "Sc", "Se", "Se", "Se", "Se", "Se", "Se", "Se", "Sc", "Sc", "Sc", "Sc", "Sc", "Sc", "Sc", "Se", "Se", "Se", "Se", "Se", "Se", "Se", "Sc", "Sc", "Sc", "Sc", "Sc", "Sc", "Sc", "Se", "Se", "Se", "Se", "Se", "Se", "Se"], "cartesian_positions_angstrom": [[-7.731, 4.222, -16.557], [-1.133, 3.231, -16.497], [-5.204, -1.936, -16.484], [-4.167, 5.676, -16.46], [-4.707, 1.805, -16.47], [-8.259, 0.483, -16.405], [-1.641, -0.524, -16.443], [-6.574, -3.701, -14.957], [-2.489, 1.537, -14.94], [-1.947, 5.269, -14.916], [-3.043, -2.268, -14.921], [-9.056, 2.57, -14.924], [-5.554, 3.888, -14.911], [-6.092, 0.072, -14.885], [-3.815, -0.165, -13.37], [-7.676, -2.118, -13.015], [-7.688, 4.326, -13.085], [-3.781, 4.462, -12.906], [-1.94, -1.039, -11.567], [-7.664, 2.219, -11.49], [-7.697, -4.425, -11.449], [-3.894, 2.155, -11.475], [-5.78, 5.549, -11.42], [-5.677, -1.125, -11.426], [-1.898, 5.561, -11.308], [-3.862, 6.748, -10.67], [-1.923, 9.98, -10.655], [-7.618, 0.024, -10.638], [-1.959, 3.288, -10.594], [-5.775, 3.317, -10.561], [-5.77, -3.331, -10.565], [-3.791, -0.009, -10.487], [-3.841, 6.66, -8.288], [-9.605, 3.335, -8.283], [-7.687, -0.005, -8.266], [-1.922, 3.319, -8.234], [-5.757, 3.337, -8.215], [-5.764, -3.343, -8.214], [-3.849, 0.006, -8.164], [-1.921, 7.774, -7.486], [-7.69, -2.222, -7.47], [-3.835, 4.45, -7.467], [-3.835, -2.236, -7.459], [-7.692, 4.43, -7.46], [-1.9, 1.104, -7.454], [-5.784, 1.116, -7.449], [-7.693, -2.221, -5.104], [-1.923, 7.773, -5.104], [-5.77, 1.11, -5.104], [-7.693, 4.442, -5.104], [-1.923, 1.11, -5.104], [-3.846, 4.442, -5.104], [-3.846, -2.221, -5.104], [-5.77, -1.11, -4.318], [-7.693, 2.221, -4.318], [-3.846, 2.221, -4.318], [-5.77, 5.552, -4.318], [-7.693, -4.442, -4.318], [-1.923, 5.552, -4.318], [-1.923, -1.11, -4.318], [-5.77, -1.11, -1.963], [-7.693, 2.221, -1.963], [-3.846, 2.221, -1.963], [-5.77, 5.552, -1.963], [-7.693, -4.442, -1.963], [-1.923, 5.552, -1.963], [-1.923, -1.11, -1.963], [-3.846, 0.0, -1.178], [-5.77, 3.331, -1.178], [-1.923, 3.331, -1.178], [-3.846, 6.662, -1.178], [-5.77, -3.331, -1.178], [-7.693, 0.0, -1.178], [-1.923, 9.993, -1.178], [-3.846, 0.0, 1.178], [-5.77, 3.331, 1.178], [-1.923, 3.331, 1.178], [-3.846, 6.662, 1.178], [-5.77, -3.331, 1.178], [-7.693, 0.0, 1.178], [-1.923, 9.993, 1.178], [-1.923, 1.11, 1.963], [-3.846, 4.442, 1.963], [-7.693, -2.221, 1.963], [-1.923, 7.773, 1.963], [-3.846, -2.221, 1.963], [-5.77, 1.11, 1.963], [-7.693, 4.442, 1.963], [-1.923, 1.11, 4.318], [-3.846, 4.442, 4.318], [-7.693, -2.221, 4.318], [-1.923, 7.773, 4.318], [-3.846, -2.221, 4.318], [-5.77, 1.11, 4.318], [-7.693, 4.442, 4.318], [-7.693, -4.442, 5.104], [-1.923, 5.552, 5.104], [-5.77, -1.11, 5.104], [-7.693, 2.221, 5.104], [-1.923, -1.11, 5.104], [-3.846, 2.221, 5.104], [-5.77, 5.552, 5.104], [-7.717, 2.205, 7.448], [-5.764, 5.56, 7.452], [-1.93, -1.126, 7.459], [-3.828, 2.216, 7.466], [-7.713, -4.434, 7.471], [-5.764, -1.114, 7.476], [-1.931, 5.544, 7.481], [-5.784, 3.32, 8.156], [-0.019, -0.001, 8.208], [-5.773, -3.348, 8.229], [-7.695, -0.007, 8.253], [-3.833, -0.002, 8.249], [-3.85, 6.66, 8.272], [-1.929, 3.336, 8.315], [-5.765, 3.346, 10.478], [-1.962, 9.951, 10.555], [-5.764, -3.359, 10.584], [-7.7, 0.072, 10.621], [-3.852, -0.004, 10.614], [-3.882, 6.648, 10.639], [-2.021, 3.399, 10.711], [-7.714, 4.37, 11.381], [-7.672, -2.189, 11.367], [-1.922, 1.135, 11.43], [-5.737, 1.172, 11.445], [-3.892, -2.232, 11.476], [-1.951, 7.762, 11.51], [-3.984, 4.46, 11.586], [-1.992, -1.173, 13.019], [-7.599, -4.385, 13.017], [-5.887, 3.356, 13.329], [-6.652, -0.529, 13.406], [-6.941, 5.366, 14.886], [-4.409, -0.799, 14.907], [-7.444, 1.568, 14.892], [-3.382, 6.845, 14.952], [-8.008, -2.296, 14.958], [-0.838, 0.572, 14.964], [-3.866, 2.982, 15.003], [-4.729, 5.082, 16.46], [-8.869, -0.164, 16.45], [-5.77, -2.578, 16.48], [-5.247, 1.238, 16.505], [-8.246, 3.604, 16.496], [-1.713, 2.656, 16.514], [-2.259, -1.146, 16.55], [-1.944, 8.536, 18.09], [-6.076, 3.315, 18.092], [-7.19, -4.32, 18.074], [-2.523, 4.749, 18.076], [-3.623, -2.884, 18.111], [-6.65, -0.517, 18.068], [-3.068, 0.922, 18.119], [-6.934, 5.38, 19.653], [-3.332, 6.817, 19.656], [-4.459, -0.823, 19.666], [-7.432, 1.549, 19.658], [-0.859, 0.59, 19.658], [-3.884, 2.986, 19.663], [-8.012, -2.257, 19.652], [-8.267, 3.617, 21.226], [-4.726, 5.052, 21.201], [-5.838, -2.565, 21.255], [-8.824, -0.179, 21.219], [-2.256, -1.123, 21.268], [-5.246, 1.24, 21.266], [-1.685, 2.649, 21.229]]}, "structure_relaxed_in_r2scan": {"lattice_angstrom": [[-1.923, 9.993, 0.0], [-7.693, -6.662, 0.0], [-2.478, -6.149, 39.304]], "species": ["Sc", "Sc", "Sc", "Sc", "Sc", "Sc", "Sc", "Se", "Se", "Se", "Se", "Se", "Se", "Se", "Sc", "Sc", "Sc", "Sc", "Si", "Si", "Si", "Si", "Si", "Si", "Si", "Si", "Si", "Si", "Si", "Si", "Si", "Si", "Si", "Si", "Si", "Si", "Si", "Si", "Si", "Si", "Si", "Si", "Si", "Si", "Si", "Si", "Si", "Si", "Si", "Si", "Si", "Si", "Si", "Si", "Si", "Si", "Si", "Si", "Si", "Si", "Si", "Si", "Si", "Si", "Si", "Si", "Si", "Si", "Si", "Si", "Si", "Si", "Si", "Si", "Si", "Si", "Si", "Si", "Si", "Si", "Si", "Si", "Si", "Si", "Si", "Si", "Si", "Si", "Si", "Si", "Si", "Si", "Si", "Si", "Si", "Si", "Si", "Si", "Si", "Si", "Si", "Si", "Si", "Si", "Si", "Si", "Si", "Si", "Si", "Si", "Si", "Si", "Si", "Si", "Si", "Si", "Si", "Si", "Si", "Si", "Si", "Si", "Si", "Si", "Si", "Si", "Si", "Si", "Si", "Si", "Sc", "Sc", "Sc", "Sc", "Se", "Se", "Se", "Se", "Se", "Se", "Se", "Sc", "Sc", "Sc", "Sc", "Sc", "Sc", "Sc", "Se", "Se", "Se", "Se", "Se", "Se", "Se", "Sc", "Sc", "Sc", "Sc", "Sc", "Sc", "Sc", "Se", "Se", "Se", "Se", "Se", "Se", "Se"], "cartesian_positions_angstrom": [[-7.767, 4.198, -16.515], [-1.189, 3.166, -16.479], [-5.238, -1.976, -16.459], [-4.206, 5.696, -16.451], [-4.757, 1.771, -16.427], [-8.296, 0.474, -16.382], [-1.66, -0.554, -16.405], [-6.611, -3.719, -14.96], [-2.505, 1.514, -14.907], [-1.998, 5.25, -14.935], [-3.086, -2.296, -14.886], [-9.084, 2.549, -14.884], [-5.583, 3.885, -14.9], [-6.151, 0.067, -14.829], [-3.839, -0.205, -13.424], [-7.575, -1.882, -13.253], [-7.74, 4.339, -13.063], [-3.816, 4.46, -12.911], [-1.924, -1.052, -11.593], [-7.66, 2.203, -11.507], [-7.711, -4.376, -11.476], [-3.882, 2.167, -11.467], [-5.787, 5.552, -11.404], [-5.677, -1.145, -11.396], [-1.876, 5.542, -11.349], [-3.837, 6.74, -10.681], [-1.923, 10.002, -10.68], [-7.622, 0.016, -10.629], [-1.958, 3.298, -10.574], [-5.775, 3.303, -10.559], [-5.777, -3.343, -10.549], [-3.772, -0.015, -10.517], [-3.834, 6.66, -8.3], [-9.604, 3.344, -8.304], [-7.685, 0.001, -8.261], [-1.926, 3.318, -8.225], [-5.758, 3.342, -8.219], [-5.757, -3.347, -8.205], [-3.849, 0.008, -8.185], [-1.92, 7.783, -7.492], [-7.69, -2.222, -7.467], [-3.837, 4.453, -7.46], [-3.827, -2.232, -7.463], [-7.693, 4.428, -7.454], [-1.9, 1.102, -7.455], [-5.775, 1.119, -7.452], [-7.693, -2.221, -5.104], [-1.923, 7.773, -5.104], [-5.77, 1.11, -5.104], [-7.693, 4.442, -5.104], [-1.923, 1.11, -5.104], [-3.846, 4.442, -5.104], [-3.846, -2.221, -5.104], [-5.77, -1.11, -4.318], [-7.693, 2.221, -4.318], [-3.846, 2.221, -4.318], [-5.77, 5.552, -4.318], [-7.693, -4.442, -4.318], [-1.923, 5.552, -4.318], [-1.923, -1.11, -4.318], [-5.77, -1.11, -1.963], [-7.693, 2.221, -1.963], [-3.846, 2.221, -1.963], [-5.77, 5.552, -1.963], [-7.693, -4.442, -1.963], [-1.923, 5.552, -1.963], [-1.923, -1.11, -1.963], [-3.846, 0.0, -1.178], [-5.77, 3.331, -1.178], [-1.923, 3.331, -1.178], [-3.846, 6.662, -1.178], [-5.77, -3.331, -1.178], [-7.693, 0.0, -1.178], [-1.923, 9.993, -1.178], [-3.846, 0.0, 1.178], [-5.77, 3.331, 1.178], [-1.923, 3.331, 1.178], [-3.846, 6.662, 1.178], [-5.77, -3.331, 1.178], [-7.693, 0.0, 1.178], [-1.923, 9.993, 1.178], [-1.923, 1.11, 1.963], [-3.846, 4.442, 1.963], [-7.693, -2.221, 1.963], [-1.923, 7.773, 1.963], [-3.846, -2.221, 1.963], [-5.77, 1.11, 1.963], [-7.693, 4.442, 1.963], [-1.923, 1.11, 4.318], [-3.846, 4.442, 4.318], [-7.693, -2.221, 4.318], [-1.923, 7.773, 4.318], [-3.846, -2.221, 4.318], [-5.77, 1.11, 4.318], [-7.693, 4.442, 4.318], [-7.693, -4.442, 5.104], [-1.923, 5.552, 5.104], [-5.77, -1.11, 5.104], [-7.693, 2.221, 5.104], [-1.923, -1.11, 5.104], [-3.846, 2.221, 5.104], [-5.77, 5.552, 5.104], [-7.71, 2.208, 7.448], [-5.754, 5.558, 7.454], [-1.93, -1.127, 7.456], [-3.826, 2.218, 7.467], [-7.705, -4.435, 7.469], [-5.758, -1.11, 7.475], [-1.931, 5.545, 7.478], [-5.78, 3.318, 8.172], [-0.014, -0.004, 8.209], [-5.76, -3.346, 8.228], [-7.692, -0.008, 8.248], [-3.826, 0.003, 8.259], [-3.841, 6.66, 8.282], [-1.922, 3.338, 8.311], [-5.73, 3.347, 10.5], [-1.937, 9.938, 10.547], [-5.75, -3.356, 10.579], [-7.685, 0.058, 10.615], [-3.834, -0.014, 10.621], [-3.86, 6.638, 10.64], [-2.004, 3.389, 10.701], [-7.7, 4.373, 11.364], [-7.656, -2.2, 11.371], [-1.896, 1.133, 11.42], [-5.72, 1.155, 11.456], [-3.873, -2.249, 11.484], [-1.917, 7.754, 11.517], [-3.947, 4.459, 11.602], [-1.968, -1.166, 12.994], [-7.557, -4.391, 13.045], [-5.912, 3.352, 13.366], [-6.694, -0.495, 13.451], [-6.944, 5.384, 14.85], [-4.423, -0.792, 14.862], [-7.459, 1.602, 14.872], [-3.364, 6.85, 14.914], [-8.029, -2.293, 14.948], [-0.847, 0.574, 14.955], [-3.866, 2.979, 14.966], [-4.72, 5.118, 16.41], [-8.853, -0.127, 16.414], [-5.765, -2.576, 16.44], [-5.238, 1.253, 16.468], [-8.257, 3.603, 16.472], [-1.728, 2.68, 16.479], [-2.291, -1.145, 16.494], [-1.968, 8.544, 18.077], [-6.078, 3.316, 18.077], [-7.199, -4.312, 18.062], [-2.539, 4.753, 18.069], [-3.631, -2.885, 18.085], [-6.662, -0.514, 18.055], [-3.07, 0.922, 18.099], [-6.936, 5.392, 19.649], [-3.358, 6.826, 19.652], [-4.471, -0.826, 19.652], [-7.465, 1.549, 19.675], [-0.863, 0.604, 19.664], [-3.905, 2.956, 19.69], [-8.03, -2.262, 19.668], [-8.275, 3.62, 21.242], [-4.736, 5.034, 21.206], [-5.86, -2.567, 21.261], [-8.852, -0.186, 21.221], [-2.275, -1.124, 21.275], [-5.267, 1.234, 21.267], [-1.698, 2.647, 21.239]]}}], "notes_on_the_results": {"notes": ["the search could add or remove atoms at the chemical potentials given, as if from a reservoir, and the interface energy includes what that gained; had the two crystals been their only source, with pure elements left over, the same cells would give 0.74 J/m², or less if those elements reacted in turn"]}, "run_times": ["structure search with the learned potential PET-MAD, 3 runs (73 to 169 atoms): 267 to 992 s each on 16 vCPUs (AMD EPYC, Intel Xeon).", "r²SCAN relaxation in our DFT code, 3 runs (73 to 169 atoms): 39 to 258 s each on 16 vCPUs (AMD EPYC).", "r²SCAN single point in our DFT code (73 atoms): 200 s on 16 vCPUs (AMD EPYC).", "r²SCAN single point in our DFT code, 2 runs (73 to 169 atoms): 62 to 187 s each on 16 vCPUs (AMD EPYC)."]}